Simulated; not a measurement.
{"formula": "CaLaIr2Ga", "space_group": "Imm2", "property": "surface energy and work function", "of": {"face": "(0 1 1)", "terminations": ["half a plane of Ga, with Ir at 1.27 Å and Ca at 1.45 Å beneath it as cut", "half a plane of Ga, with Ir at 1.27 Å and La at 1.49 Å beneath it as cut"]}, "method": {"name": "r²SCAN on a slab", "program": "dft", "known_error": "In our r²SCAN tests, work functions were 0.2 eV too low on average and up to 0.7 (37 faces of 16 crystals), and five elements' mean surface energies within 21% of measurement; compounds' are untested."}, "notes": ["The surface stress is rough: in our test on one face of a metal, it went from 0.8 to 1.9 N/m with the mesh and the thickness.", "The cut leaves half of one plane on each side, and a face that ends in a whole plane can have very different values.", "The slab's two sides differ, so its energy and stress are their means, and any pair of numbers is in the order of the terminations.", "The slab is bare and stoichiometric. A learned potential (PET-OMat) chose its cut and starting positions, from which r²SCAN relaxed it, with its middle held. A reconstruction may have been missed, and no other thickness was tried.", "The values leave out spin–orbit coupling."], "values": {"mean_surface_energy_J_per_m2": 1.16, "work_function_eV": [3.64, 3.54], "mean_tensile_surface_stress_averaged_over_directions_N_per_m": 0.5, "outer_atoms_move_out_from_slab_middle_A": [{"Ga": -0.2}, {"Ga": -0.19}]}, "structure": {"cell": {"a": 4.092, "b": 5.834, "c": 8.916}, "sites": [["Ca", "2a", 0, 0, 0], ["La", "2a", 0, 0, 0.3966], ["Ir", "4d", 0, 0.2611, 0.7023], ["Ga", "2b", 0, 0.5, 0.2025]], "relaxed_in": "r²SCAN", "starting_structure": "a guess, made by putting other elements into another crystal's structure, and relaxing or resizing it with learned potentials", "slab": {"atoms": 30, "thickness_A": 14.6, "surface_cell": {"a": 5.71, "b": 8.13, "gamma": 70.1}}}, "ground_state": {"method": "r²SCAN", "program": "dft", "energy_above_hull_meV_per_atom": 0, "magnetic_order": "none"}, "notes_on_the_results": {"notes": ["The cut breaks 9.2 Ca–Ga (3.35 to 3.43 Å), 9.2 Ca–La (3.68 Å), 9.2 Ir–Ga (2.55 Å), 9.2 La–Ga (3.39 to 3.41 Å), 4.6 Ca–Ir (3.06 Å), 4.6 Ir–Ir (3.05 Å) and 4.6 La–Ir (3.12 Å) bonds per nm², for the two new faces together.", "Another cut of this face gives 1.19 J/m², as the mean of its two sides."]}, "run_times": {"this_property": ["The learned potential PET-OMat, first guess at the structure, which DFT may not use (5 atoms): 9 s on 4 vCPUs (AMD EPYC).", "The learned potential PET-OMat, screening and relaxations of candidate slabs, 3 runs (at most 112 atoms): from 29 s (1 face) to 1.8 min (12 faces) on 16 vCPUs (AMD EPYC), summing to 2.9 min.", "r²SCAN relaxation in a fixed cell, 5 runs (cell with vacuum): from 62 s (20 atoms, 63 k-points, 5 steps) to 3.4 min (40 atoms, 28 k-points, 7 steps) on 16 vCPUs (Intel Xeon), summing to 10 min.", "r²SCAN single point, 8 runs: from 29 s (5 atoms, 14×14×14 k-mesh) to 2.9 min (30 atoms, 70 k-points, cell with vacuum) on 16 vCPUs, summing to 12 min.", "r²SCAN single point, 2 runs (5 atoms): 80 s (1,800 k-points) and 2.8 min (2,100 k-points) on 4 vCPUs (Intel Xeon).", "Together these used 6.9 vCPU-hours.", "These runs were for 5 cuts of its faces together."]}}